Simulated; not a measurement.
{"formula": "Ba3Sr2As3", "space_group": "P6_3/mcm", "property": "refractive index and optical absorption", "method": {"name": "r²SCAN+rVV10 by independent particles, moved to HSE06's gap, without excitons, local fields, phonons or spin–orbit coupling", "program": "dft", "known_error": "We have no test on magnets, and in our tests on 54 other crystals with direct gaps over 1.2 eV, it missed the refractive index measured below the gap by 3% on average."}, "notes": ["In a magnet one shift for all transitions is crude, and those within an ion's own shell, which colour many such crystals, are missing.", "The onsets share the error of HSE06's gap. We have no test on such magnets, and in our tests on 44 magnetic insulators of 3d metals HSE06 missed the measured gap by 0.7 eV on average.", "The remaining notes are on the crystal's structure and ground state.", "r²SCAN+rVV10 can choose the wrong magnetic order, or give one to a crystal that really has none."], "caution": "Some of these results are doubtful; see the notes after them.", "values": {"refractive_index_at_long_wavelengths": 3.1, "electronic_permittivity": 9.64, "refractive_index_at_589_nm": 3.86, "refractive_index_at_589_nm_by_polarisation": {"across c": 3.86, "along c": 3.85}, "birefringence_at_long_wavelengths": 0.165, "birefringence_at_589_nm": 0.017, "abbe_number": null, "onset_of_direct_absorption_at_1_per_μm_eV": 1.08, "onset_above_band_gap_eV": 0.32, "onset_of_direct_absorption_at_10_per_μm_eV": 1.28, "direct_absorption_at_589_nm_per_μm": 11, "efficiency_of_an_ideal_solar_cell_0.5_μm_thick_by_direct_absorption_percent": 19.8}, "structure": {"cell": {"a": 9.305, "c": 7.336}, "sites": [["Ba", "6g", 0.2563, 0, 0.25], ["Sr", "4d", "1/3", "2/3", 0], ["As", "6g", 0.605, 0, 0.25]], "relaxed_in": "r²SCAN+rVV10", "starting_structure": "a calculated one, made by putting other elements into a structure from the Materials Project or the Crystallography Open Database and relaxing it with the learned potential PET-OMat"}, "ground_state": {"method": "r²SCAN+rVV10", "program": "dft", "energy_above_hull_meV_per_atom": 17, "magnetic_order": "antiferromagnetic"}, "notes_on_the_results": {"notes": ["Every transition is moved up by 0.12 eV, which makes the least direct gap 0.90 eV, as in HSE06. The band gap in HSE06 is 0.76 eV, and without phonons nothing is absorbed between the two.", "The figures along and across the crystal's axes are averaged over magnetic domains, but a difference between polarisations, such as a birefringence, is a single domain's, and may come mostly from its magnetic order.", "The transition across r²SCAN+rVV10's least direct gap is forbidden or nearly so: its Kane energy 2|p|²/m is under 0.01 eV. The first transition at that point whose mean Kane energy is 1 eV or more lies 0.86 eV higher.", "The polarisations' onsets lie close together: their spread, from where one reaches 1 per μm to where all do, is 0.04 eV.", "Up to 8 eV, the mean ε₂, smoothed by 0.1 eV, has peaks of 3.5 at 1.3 eV and 13 at 2.7 eV.", "Light of 589 nm lies above the direct gap, so the index there is the real part of a complex one, which we haven't tested and which can change fast with the wavelength. The mean index rises by 0.4135 from 656 to 486 nm, for an Abbe number of 6.9, which doesn't count, since the crystal absorbs at or near those wavelengths.", "The mean indices, the absorption, its onsets and the efficiency are from n and k averaged over the three principal polarisations, whose permittivities are the eigenvalues of the complex tensor. The electronic permittivity is the mean of those eigenvalues in the static limit, and so needn't be the mean index squared. At 589 nm the three polarisations have indices of 3.85, 3.85 and 3.87, and coefficients 4πk/λ of 10, 13 and 11 per μm. Where the polarisations differ much, a real film or powder can be far from their mean, depending on its grains' size and orientation.", "Sunlight (AM1.5G) offers 56.8 mA/cm² above the band gap of 0.76 eV, of which a film 500 nm thick on a mirror, with no reflection at its front, absorbs 45.0 by direct transitions. With only the radiative loss of a perfect absorber with that gap, a film's efficiency would be 19.8%.", "The order of its spins splits polarisations that the given structure makes alike, so the spread of the onsets is unsure, and the birefringence may owe something to that order.", "The remaining notes are on the crystal's structure and ground state.", "Each spin is spread over several atoms or lies between them. The spin density's absolute value adds up to 0.95 μB per formula unit, and the moments within atomic spheres, without their signs, to 0.20. The state that counts as parallel spins has a net moment of 1.00 μB per formula unit."]}, "run_times": {"this_property": ["HSE06 single point with band energies (32 atoms, 6 k-points, bands at 8 k-points, spin-polarised): 3.2 min on 32 vCPUs (Intel Xeon).", "r²SCAN+rVV10 single point with independent-particle optics, 2 runs (32 atoms, 40 k-points, spin-polarised): 3.5 min (1 k-point for the optics, 153 empty bands) and 2.2 h (287 empty bands, k·p interpolation between the k-points) on 16 vCPUs (Intel Xeon).", "Together these used 37 vCPU-hours."]}}